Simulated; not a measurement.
{"formula": "Mg14CuGa", "space_group": "P-6m2", "property": "electric field gradients and quadrupole couplings", "method": {"name": "r²SCAN", "program": "dft", "known_error": "In our tests on 74 crystals, 83 quadrupole couplings of various elements lay typically 10% from the measured ones, and within 25% four times in five, though small ones can be far off."}, "caution": "Some of these results are doubtful; see the notes after them.", "structure": {"cell": {"a": 6.221, "c": 9.986}, "sites": [["Mg", "2g", 0, 0, 0.2511], ["Mg", "3j", 0.8346, 0.1654, 0], ["Mg", "3k", 0.8331, 0.1669, 0.5], ["Mg", "6n", 0.4957, 0.5043, 0.2452], ["Cu", "1c", "1/3", "2/3", 0], ["Ga", "1d", "1/3", "2/3", 0.5]], "relaxed_in": "r²SCAN", "starting_structure": "a calculated one from the Alexandria database"}, "values": {"sites": null}, "ground_state": {"method": "r²SCAN", "program": "dft", "energy_above_hull_meV_per_atom": 59, "magnetic_order": "none"}, "notes_on_the_results": {"notes": ["The gradients are for atoms at rest. Vzz is the tensor's principal value of largest size, in 10²¹ V/m², and η its asymmetry. C_Q is the size of eQVzz/h, for ⁶³Cu, which has spin 3/2 and Q = −220 mb (Stone, IAEA, INDC(NDS)-0833, 2021). A site's number counts its element's sites in the structure's order. None is given as a value, since a gradient at Cu didn't settle.", "The gradient at Cu didn't settle, since its Vzz of about −0.12 changes by 0.08 on a coarser mesh of k-points.", "Vzz at other sites: Mg1 +0.04, Mg2 −0.17, Mg3 +0.43, Mg4 +0.28, Ga −0.29. Vzz at Ga is unsure, since it changes much with the k-points.", "At another element's site that isn't called unsure, a coarser mesh of k-points may change the gradient by up to a quarter, or by 0.04 × 10²¹ V/m² where it is small."]}, "run_times": {"this_property": ["r²SCAN single point with electric field gradients (16 atoms, 700 k-points): 36 s on 16 vCPUs (Intel Xeon).", "r²SCAN single point with electric field gradients (16 atoms, 320 k-points): 38 s on 4 vCPUs (Intel Xeon).", "Together these used 12 vCPU-minutes."]}}